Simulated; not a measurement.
{"title": "The residual resistivity of NiAl (CsCl type) with Ni on sites of Al, 2.8 for each 100 of all its sites, which is 6% of its Al sites", "composition, at.%": {"Ni": 52.8, "Al": 47.2}, "the perfect crystal": "NiAl (CsCl type), Pm-3m (221)", "series": ["The residual resistivity of NiAl (CsCl type) with Ni on sites of Al", "The residual resistivity of NiAl (CsCl type) with defects, about 3 for each 100 of all the crystal's sites", "The residual resistivity of aluminides with the other element on sites of Al, about 3 for each 100 of all the crystal's sites"], "method": "The Kubo–Greenwood formula, summed by our own script on the levels and velocities of plane-wave PAW DFT in VASP 6.6.1, in r²SCAN, PBEsol and LDA, all on structures that PBEsol relaxed at 400 eV on 2×2×2 k-points. Each method has one self-consistent run on each cell, on 8 other inequivalent k-points, at 400 eV, with a Gaussian smearing of 0.1 eV and the PBE PAW datasets Al and Ni. These cells have no spin, since PBEsol, begun with parallel moments, had kept none over 0.15 μB by the end of its relaxation, though its iterations can lose weak ones. A periodic cell conducts perfectly by itself, so each one's conductivity, as a mean over directions, was summed with an added scattering rate η of 0.1 to 0.5 eV (a Lorentzian's half width), and fitted to 1/(ρ + aη) + cη. The result is the cells' mean ρ, and the extrapolation is our own. The atoms are at rest, so it leaves out phonons, as well as grain boundaries, surfaces, spin–orbit coupling and localisation beyond the cell.", "structures found by": "Three supercells of different shapes each had 106 Ni and 106 Al sites. In each, 6 random Al atoms were replaced by Ni. Each cell was shaken and relaxed on the learned potential PET-MAD, and PBEsol then relaxed its atoms and its cell. The disorder is frozen in, and wasn't annealed. We didn't calculate whether the crystal would hold so much, or would hold it in this form, so a real film may instead have other defects, clusters or a second phase.", "our tests": "We compared about 680 of our results with about 3 defects for each 100 sites, in PBEsol, with the dilute limit by another method and program, which they needn't match exactly. In hosts with ample carriers, about 530 defects with no spin gave a median of 0.99 times that limit, with four fifths between 0.78 and 1.22 times, and all between 0.3 and 2.5. Another 70 weak scatterers, whose limit is under 5 µΩ·cm, gave 0.8 to 2.3 times, and 34 that were run with spin 0.2 to 1.9. In semimetals and other hosts with few carriers, 46 gave 0.1 to 3.3 times. That leaves out the cases that we call unresolved and ten whose guests lay in another place, and no larger amount was compared. The functionals share these errors, so their spread is no bound on them.", "lab check": "This method narrowly passed its lab check on crystals. r²SCAN (or PBEsol, for three with moments) was off by a factor of 1.32 on average, where our limit for passing is 1.35, against the measured residual resistivities of 21 crystals with 2 to 26% of vacancies or solutes. It gave 0.6 to 1.3 times the measured value, but 3.5 times for one nitride whose perfect crystal is unstable. It put in the right order all ten pairs that differ only in amount, and whose measured values differ by over 20%. None had interstitials or exchanged atoms, and none was of NiAl, TiN, Ru, Mo, Rh or Ir.", "results": {"r²SCAN": {"the residual resistivity, in µΩ·cm": 10.3, "the same from each cell alone, µΩ·cm": [10.5, 10.4, 9.8], "the same from η of 0.2 to 0.6 eV, µΩ·cm": 12.0, "the same for the perfect crystal, which should give zero, µΩ·cm": 0.3, "states at the Fermi level, per eV and atom": 0.45, "the perfect crystal's states there": 0.38}, "PBEsol": {"the residual resistivity, in µΩ·cm": 10.2, "the same from each cell alone, µΩ·cm": [10.4, 10.4, 9.6], "the same from η of 0.2 to 0.6 eV, µΩ·cm": 11.8, "the same for the perfect crystal, which should give zero, µΩ·cm": 0.3, "states at the Fermi level, per eV and atom": 0.46, "the perfect crystal's states there": 0.39}, "LDA": {"the residual resistivity, in µΩ·cm": 10, "the same from each cell alone, µΩ·cm": [10.2, 10.2, 9.5], "the same from η of 0.2 to 0.6 eV, µΩ·cm": 11.6, "the same for the perfect crystal, which should give zero, µΩ·cm": 0.3, "states at the Fermi level, per eV and atom": 0.45, "the perfect crystal's states there": 0.39}}, "the methods' range, as % of their mean": 3, "the resistivity over the number of defects for each 100 of all the sites, µΩ·cm": {"r²SCAN": 3.6, "PBEsol": 3.6, "LDA": 3.5}, "each element's rough share of the states at the Fermi level within the atoms' spheres, in r²SCAN, %": {"Ni": 93, "Al": 7}, "the relaxed cells, in PBEsol": {"density, g/cm³": 6.25, "the perfect crystal's density, g/cm³": 6.1, "swelling over the perfect crystal with as many sites, % by volume (unsure by 0.5 points or more)": -0.4, "the largest principal strain of any cell against the perfect crystal, at equal volumes, % (unsure by up to 2 points)": 0.4, "rms move of the atoms from their sites, Å": 0.04, "shortest and typical distance from an atom of the first element to the nearest of the second, Å": {"Al–Al": [2.82, 2.84], "Al–Ni": [2.39, 2.45], "Ni–Ni": [2.43, 2.81]}}, "the first cell": {"vectors, Å": [[0.0, -11.412, 5.7], [2.852, -5.704, -11.396], [14.262, 2.853, 2.849]], "atoms, Å": [["Al", 4.29, -9.9, -7.11], ["Al", 4.28, -15.69, -4.27], ["Al", 4.28, -12.86, -4.28], ["Al", 4.28, -12.85, -1.42], ["Al", 4.35, -10.0, -4.27], ["Al", 4.29, -9.98, -1.43], ["Al", 4.28, -9.99, 1.41], ["Al", 4.35, -9.99, 4.27], ["Al", 4.37, -7.13, -4.35], ["Al", 4.29, -7.14, -1.44], ["Al", 4.28, -7.13, 1.41], ["Al", 4.28, -7.15, 4.26], ["Al", 4.28, -4.33, -7.13], ["Al", 4.19, -4.26, -4.27], ["Al", 4.28, -4.27, -1.42], ["Al", 4.29, -4.28, 1.43], ["Al", 7.14, -10.01, -7.06], ["Al", 4.28, -12.83, 1.42], ["Al", 4.28, -1.42, -1.42], ["Al", 4.29, -1.42, 1.43], ["Al", 7.13, -15.68, -4.27], ["Al", 7.14, -12.77, -4.27], ["Al", 7.13, -12.85, -1.41], ["Al", 7.13, -10.0, -1.5], ["Al", 7.14, -9.99, 1.48], ["Al", 7.04, -7.12, -7.05], ["Al", 7.13, -7.11, -1.51], ["Al", 7.13, -7.13, 1.4], ["Al", 7.13, -7.22, 4.27], ["Al", 9.99, -12.84, -4.27], ["Al", 7.2, -4.26, -7.13], ["Al", 7.12, -4.33, -4.27], ["Al", 7.12, -4.26, -1.43], ["Al", 7.12, -4.27, 1.43], ["Al", 9.97, -9.98, -7.11], ["Al", 7.13, -12.85, 1.42], ["Al", 7.13, -1.35, -1.43], ["Al", 7.12, -1.43, 1.44], ["Al", 9.96, -7.08, -7.11], ["Al", 9.98, -4.28, -9.96], ["Al", 9.98, -12.92, -1.41], ["Al", 9.89, -10.0, -4.28], ["Al", 9.97, -9.98, -1.43], ["Al", 9.98, -9.99, 1.41], ["Al", 9.91, -9.99, 4.27], ["Al", 9.9, -7.13, -4.27], ["Al", 9.96, -7.14, -1.43], ["Al", 9.97, -7.13, 1.41], ["Al", 9.98, -7.13, 4.28], ["Al", 12.83, -12.84, -4.27], ["Al", 9.99, -4.27, -4.34], ["Al", 9.98, -4.26, -1.43], ["Al", 9.97, -4.27, 1.42], ["Al", 9.97, -4.28, 4.28], ["Al", 9.99, -1.42, -4.27], ["Al", 9.99, -1.43, -1.43], ["Al", 9.98, -1.42, 1.43], ["Al", 12.83, -7.14, -7.11], ["Al", 9.99, 1.42, 1.43], ["Al", 12.84, -12.84, -1.42], ["Al", 12.81, -9.99, -4.27], ["Al", 12.83, -9.98, -1.43], ["Al", 12.83, -9.98, 1.42], ["Al", 12.82, -9.98, 4.28], ["Al", 12.82, -7.13, -4.27], ["Al", 12.82, -7.13, -1.44], ["Al", 12.83, -7.13, 1.42], ["Al", 12.83, -7.13, 4.28], ["Al", 12.83, -7.15, 7.13], ["Al", 12.76, -4.28, -7.11], ["Al", 12.85, -4.28, -4.26], ["Al", 12.83, -4.29, -1.43], ["Al", 12.84, -4.28, 1.42], ["Al", 12.84, -4.27, 4.28], ["Al", 15.69, -9.98, -4.27], ["Al", 12.84, -1.42, -4.27], ["Al", 12.92, -1.43, -1.43], ["Al", 12.83, -1.42, 1.43], ["Al", 12.84, -1.43, 4.28], ["Al", 12.84, 1.42, 1.43], ["Al", 15.68, -4.28, -7.12], ["Al", 15.69, -12.84, -1.41], ["Al", 15.69, -9.98, -1.43], ["Al", 15.69, -9.97, 1.41], ["Al", 1.43, -12.9, 1.43], ["Al", 15.69, -7.13, -4.27], ["Al", 15.7, -7.12, -1.43], ["Al", 1.43, -9.98, -1.43], ["Al", 1.43, -9.99, 1.42], ["Al", 1.44, -9.99, 4.28], ["Al", 15.77, -4.29, -4.27], ["Al", 15.7, -4.22, -1.42], ["Al", 1.43, -7.14, -1.43], ["Al", 1.43, -7.14, 1.43], ["Al", 4.28, -12.84, -7.13], ["Al", 15.69, -1.43, -4.19], ["Al", 1.43, -4.28, -1.5], ["Al", 1.44, -4.28, 1.42], ["Al", 1.43, -1.42, -1.4], ["Al", 4.29, -7.13, -9.88], ["Ni", 2.87, -11.4, -8.54], ["Ni", 2.86, -5.71, -11.37], ["Ni", 2.85, -14.27, -5.7], ["Ni", 2.85, -14.28, -2.83], ["Ni", 2.87, -11.4, -5.7], ["Ni", 2.86, -11.41, -2.86], ["Ni", 2.84, -11.41, 0.0], ["Ni", 2.86, -11.41, 2.85], ["Ni", 2.85, -8.58, -8.56], ["Ni", 4.31, -7.16, -7.1], ["Ni", 2.86, -8.56, -5.65], ["Ni", 2.88, -8.55, -2.88], ["Ni", 2.85, -8.56, -0.01], ["Ni", 2.87, -8.58, 2.85], ["Ni", 2.84, -5.69, -8.54], ["Ni", 2.88, -5.72, -5.69], ["Ni", 2.88, -5.74, -2.85], ["Ni", 2.85, -5.71, -0.01], ["Ni", 2.86, -5.69, 2.86], ["Ni", 2.87, -2.83, -5.72], ["Ni", 2.86, -2.82, -2.82], ["Ni", 2.84, -2.85, 0.01], ["Ni", 2.85, 0.01, 0.01], ["Ni", 5.72, -14.26, -5.7], ["Ni", 5.71, -14.26, -2.85], ["Ni", 5.68, -11.43, -5.72], ["Ni", 7.15, -10.04, -4.26], ["Ni", 5.68, -11.45, -2.83], ["Ni", 5.72, -11.4, 0.0], ["Ni", 5.69, -11.43, 2.83], ["Ni", 7.13, -9.98, 4.26], ["Ni", 5.75, -8.58, -8.55], ["Ni", 5.76, -8.61, -5.65], ["Ni", 7.12, -7.1, -4.27], ["Ni", 5.72, -8.56, -2.88], ["Ni", 5.74, -8.57, -0.02], ["Ni", 5.69, -8.55, 2.82], ["Ni", 5.7, -8.56, 5.73], ["Ni", 5.73, -5.68, -8.54], ["Ni", 5.7, -5.62, -5.7], ["Ni", 5.66, -5.66, -2.85], ["Ni", 5.71, -5.7, -0.01], ["Ni", 5.71, -5.72, 2.85], ["Ni", 5.7, -2.88, -5.69], ["Ni", 5.7, -2.84, -2.85], ["Ni", 5.71, -2.83, 0.0], ["Ni", 5.68, -2.84, 2.89], ["Ni", 5.71, 0.0, 0.02], ["Ni", 8.55, -14.25, -2.87], ["Ni", 8.59, -11.46, -5.74], ["Ni", 8.59, -11.46, -2.8], ["Ni", 8.55, -11.41, -0.01], ["Ni", 8.57, -11.43, 2.83], ["Ni", 8.53, -8.54, -5.7], ["Ni", 8.53, -8.56, -2.86], ["Ni", 8.52, -8.57, -0.02], ["Ni", 8.57, -8.54, 2.82], ["Ni", 8.56, -8.57, 5.72], ["Ni", 8.54, -5.71, -8.54], ["Ni", 9.98, -4.27, -7.11], ["Ni", 8.54, -5.7, -5.71], ["Ni", 8.58, -5.65, -2.84], ["Ni", 8.55, -5.7, -0.02], ["Ni", 8.55, -5.71, 2.85], ["Ni", 8.53, -2.85, -5.67], ["Ni", 8.55, -2.85, -2.86], ["Ni", 8.55, -2.84, -0.01], ["Ni", 8.54, -2.85, 2.87], ["Ni", 8.55, 0.0, 0.02], ["Ni", 11.42, -14.27, -2.86], ["Ni", 11.39, -11.41, -5.7], ["Ni", 11.39, -11.41, -2.84], ["Ni", 11.4, -11.42, -0.02], ["Ni", 11.41, -11.41, 2.87], ["Ni", 11.37, -8.55, -5.68], ["Ni", 11.38, -8.57, -2.87], ["Ni", 11.41, -8.56, -0.01], ["Ni", 11.39, -8.56, 2.85], ["Ni", 11.4, -8.57, 5.69], ["Ni", 11.4, -5.71, -8.55], ["Ni", 11.41, -5.73, -5.67], ["Ni", 11.38, -5.71, -2.86], ["Ni", 11.4, -5.71, 0.0], ["Ni", 11.41, -5.7, 2.85], ["Ni", 11.41, -5.7, 5.7], ["Ni", 11.43, -2.83, -5.68], ["Ni", 11.42, -2.84, -2.85], ["Ni", 11.42, -2.84, -0.01], ["Ni", 11.41, -2.85, 2.86], ["Ni", 11.41, 0.0, -0.02], ["Ni", 11.39, 0.0, 2.87], ["Ni", 14.25, -14.28, -2.83], ["Ni", 14.26, -11.41, -2.85], ["Ni", 14.27, -11.41, 0.01], ["Ni", 14.25, -11.38, 2.83], ["Ni", 14.26, -8.56, -5.69], ["Ni", 14.26, -8.56, -2.85], ["Ni", 14.26, -8.54, -0.01], ["Ni", 14.27, -8.56, 2.85], ["Ni", 14.27, -8.56, 5.7], ["Ni", 14.26, -5.7, -5.69], ["Ni", 14.28, -5.7, -2.84], ["Ni", 14.26, -5.7, -0.01], ["Ni", 14.26, -5.71, 2.85], ["Ni", 14.27, -5.71, 5.7], ["Ni", 14.27, -2.86, -5.68], ["Ni", 14.27, -2.88, -2.86], ["Ni", 1.43, -4.27, -4.28], ["Ni", 14.25, -2.87, 0.02], ["Ni", 14.28, -2.85, 2.84], ["Ni", 14.25, 0.02, 0.02], ["Ni", 14.29, 0.0, 2.86]]}, "run_times": ["relaxations with the learned potential PET-MAD, and not DFT, 4 runs (212 atoms): 26 to 32 s each on 4 vCPUs (AMD EPYC).", "PBEsol test for moments, in VASP, 4 runs (212 atoms): 1,221 to 1,959 s each on 32 vCPUs (AMD EPYC, Intel Xeon).", "PBEsol relaxation, in VASP, 4 runs (212 atoms): 535 to 2,628 s each on 32 vCPUs (AMD EPYC, Intel Xeon).", "r²SCAN single point with optical matrix elements, in VASP, 6 runs (212 atoms): 2,742 to 4,125 s each on 32 vCPUs (AMD EPYC, Intel Xeon).", "PBEsol single point with optical matrix elements, in VASP, 6 runs (212 atoms): 1,692 to 3,505 s each on 32 vCPUs (AMD EPYC).", "LDA single point with optical matrix elements, in VASP, 6 runs (212 atoms): 1,559 to 3,003 s each on 32 vCPUs (AMD EPYC)."]}